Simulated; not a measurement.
{"formula": "BaCu4S3", "space_group": "Cmcm", "property": "point defect", "of": {"defect": "Cl on S's site", "site": ["S", "8f", 0, 0.3504, 0.5513]}, "method": {"name": "r²SCAN supercell at one k-point, searched from several starting structures in PBEsol, corrected for its size, and set against HSE06's band edges", "program": "VASP 6.6.1, with our DFT code for the band edges and the permittivity, and pydefect 0.10.1 for the correction", "known_error": "Twenty donors' levels were 0.15 eV from measured ones on average, but the seven deeper than 0.1 eV were 0.4 off and the worst 1.4; formation energies were 0.5 eV off for Schottky and Frenkel pairs, nearly all in halides, and a like calculation of neutral oxygen vacancies was 0.8 eV off."}, "notes": ["Cl₂ is taken as no richer than at 1000 K and 1 bar, and all else is at 0 K.", "Only the nearest neighbours are listed, so longer bonds may be left out.", "The remaining notes are on the crystal's structure and ground state.", "r²SCAN puts Cu's and Ag's filled d levels too high, so such a compound's gap is typically 0.6 to 1.1 eV too narrow, and can close."], "caution": "Some of these results are doubtful; see the notes after them.", "values": {"host_band_gap_eV": 0.88, "stable_charges": [1, 0], "further_charges_may_be_stable": true, "transition_levels": [{"charges": "+1/0", "above_valence_band_eV": null, "below_conduction_band_eV": null}], "formation_energy_with_fermi_level_at_valence_band_top_eV": {"+1": 0.76, "0": null, "-1": 2.98}, "formation_energy_with_fermi_level_in_mid_gap_eV": 1.2, "growth_for_these_energies": {"favours_the_defect": "most", "chemical_potentials_from_elements_at_0_K_eV": {"Cl": -2.24, "S": -0.67}, "in_equilibrium_with": ["the phases into which the crystal would decompose, in its place", "elemental Cu", "solid BaCu₃S₃ from Alexandria", "solid BaCl₂ from the Materials Project", "solid Cu₃S₂ (structure by analogy)"]}}, "structure": {"cell": {"a": 3.93, "b": 14.476, "c": 10.099}, "sites": [["Ba", "4c", 0, 0.2544, 0.25], ["Cu", "8f", 0, 0.092, 0.5218], ["Cu", "8f", 0, 0.5026, 0.1267], ["S", "4c", 0, 0.9422, 0.25], ["S", "8f", 0, 0.3504, 0.5513]], "relaxed_in": "r²SCAN", "starting_structure": "a measured one from the Crystallography Open Database"}, "ground_state": {"method": "r²SCAN", "program": "our DFT code", "energy_above_hull_meV_per_atom": 9, "magnetic_order": "none"}, "notes_on_the_results": {"notes": ["The perfect crystal gains by a distortion that a defect or a carrier set off in another calculation, so it is probably unstable at 0 K, and these numbers are for the undistorted form.", "Charges from +1 to −1 were calculated, in a supercell of 80 atoms whose images lie 10.1 Å apart. There, at one mean-value k-point, away from Γ, VASP relaxed twelve defect structures with PBEsol, and then, with r²SCAN, the best at each charge that the defect held. A relaxation stops, often at its first step in the second functional, once it is predicted to gain under 4 meV more in the first or 8 meV in the second, and that gain is counted. One that runs out of steps may have up to 50 meV left. The size correction (after Kumagai and Oba) uses a static permittivity of 14 to 29 by axis, from our DFT code's perturbation theory with r²SCAN. That functional gives this crystal a direct gap of only 0.46 eV, so the permittivity is a rough one, from a coarse k-mesh that avoids the points of high symmetry. Of two sites it is on the one that is lowest at a charge of +1, by 0.07 eV in PBEsol. Its other charges were started only there, and on another site its levels may differ.", "Aligned by the mean electrostatic potential, HSE06's valence-band top lies 0.63 eV below r²SCAN's, and its conduction-band bottom 0.08 eV above r²SCAN's, whose gap is 0.18 eV with the supercell's settings. Unless it is said below, a deep level stays put while those edges move, so its depth changes by that edge's shift.", "The level (+1/0) isn't settled: at a charge of 0, not every starting structure settled in the search for a distortion that traps its electron. It isn't known whether the defect can turn negative.", "At a charge of +1, it has 3 Cu at 2.27 to 3.02 Å and 2 Ba at 3.19 Å, where S had 4 Cu at 2.26 to 2.84 Å and 2 Ba at 3.19 Å (of which 1 Cu is now 3.22 Å away), and 5 Cu atoms have moved 0.6 to 0.8 Å off their sites.", "At a charge of −1 it or the atoms near it can rearrange, but the best such structure that was found misses being stable by 0.46 eV where it comes nearest: it has 4 Cu at 2.44 to 3.30 Å and 3 Ba at 3.02 to 3.42 Å, where S had 4 Cu at 2.26 to 2.84 Å and 3 Ba at 3.19 to 3.34 Å (of which 1 Cu is now 3.43 Å away), and lies 0.5 Å off the site.", "These energies put the crystal 9 meV per atom above its competing phases of other formulas, which is within the functional's error, so it is taken as level with them, which narrows the chemical potentials' range or fixes them.", "These further numbers aren't settled. By r²SCAN's own states, at +1, 0 and −1, (+1/0) lies 0.31 eV inside the conduction band.", "These numbers aren't settled, and are only for information. With the Fermi level at the valence-band top, the formation energy came out at 1.63 eV or less at a charge of 0. A bound isn't a run's energy, but that of the next charge with a weakly bound carrier added."]}, "run_times": {"this_property": ["Our DFT code, r²SCAN single point (16 atoms, 48 k-points): 18 s on 4 vCPUs (AMD EPYC).", "Our DFT code, HSE06 single point with band energies (16 atoms, 81 k-points, bands at 1 k-point): 3.9 min on 16 vCPUs (AMD EPYC).", "Our DFT code, HSE06 single point (16 atoms, 81 k-points): 3.2 min on 16 vCPUs (AMD EPYC).", "Our DFT code, r²SCAN single point with band energies (16 atoms, 81 k-points, bands at 4 k-points): 20 s on 4 vCPUs (AMD EPYC).", "Our DFT code, r²SCAN DFPT permittivity and Born charges with their ground state (16 atoms, 48 k-points): 6.2 min on 16 vCPUs (AMD EPYC).", "Our DFT code, r²SCAN DFPT Γ-point phonons with their ground state (16 atoms, 48 k-points): 50 min on 16 vCPUs (AMD EPYC).", "pydefect, finite-size charge corrections, 11 runs: 2 to 3 s each on 4 vCPUs, summing to 25 s.", "Its runs, timed or not, include those on the perfect crystal, and any on an element, but not those behind its hull of competing phases."]}}